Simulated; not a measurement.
{"material": "amorphous Si₈₄Al₁₀B₆ oxide", "nominal_atomic_percent": {"Al": 3.42, "B": 2.05, "O": 65.75, "Si": 28.77}, "how_its_cells_were_made": "The learned potential PET-MAD-S 1.6 cooled 6 melts of about 101 atoms (starting temperature 4300 to 4500 K) at 120 K/ps, with its pressure corrected to DFT's, to 45% of their starting temperature, and then to 300 K in a few ps. VASP, in r²SCAN+rVV10 without spin, then relaxed each glass's atoms and volume at 0 K. Springs kept the hot anions from pairing. So fast a quench leaves more disorder than a real glass has, and the composition may really crystallise or unmix.", "cell": "Number 3 of 6. One cell's values scatter about the glass's.", "atoms_in_the_cell": {"Al": 3, "B": 1, "O": 64, "Si": 29}, "structure": {"method": "A learned potential's quench, last relaxed in r²SCAN+rVV10 by our DFT code.", "cubic_cell_side_angstrom": 11.164, "positions_angstrom": {"Al": [[7.07, 1.84, 4.66], [5.2, 5.37, 1.5], [2.29, 4.68, 2.48]], "B": [[7.05, 2.47, 7.57]], "O": [[6.38, 8.35, 0.45], [3.76, 3.68, 7.39], [0.81, 9.14, 6.4], [10.92, 6.1, 10.56], [2.21, 5.26, 9.79], [4.63, 9.69, 9.98], [7.0, 0.24, 4.09], [8.88, 4.06, 1.85], [0.9, 8.49, 3.93], [3.76, 3.94, 4.87], [9.61, 8.69, 5.18], [7.92, 6.67, 5.71], [6.86, 1.9, 6.38], [2.73, 11.08, 5.8], [0.65, 3.48, 10.9], [8.19, 8.58, 7.36], [0.03, 6.7, 5.59], [8.93, 2.44, 4.01], [8.49, 0.83, 10.57], [4.56, 10.4, 4.38], [10.35, 4.09, 8.77], [4.09, 4.2, 2.44], [6.46, 4.42, 0.85], [10.46, 2.0, 1.71], [1.78, 5.61, 3.81], [8.49, 4.15, 5.81], [10.44, 10.0, 2.79], [2.89, 9.66, 7.88], [3.21, 7.6, 9.51], [10.77, 10.57, 10.94], [8.15, 5.29, 8.1], [10.51, 2.3, 6.24], [10.18, 8.13, 0.95], [10.83, 4.31, 4.58], [8.22, 8.11, 2.57], [1.43, 9.56, 1.42], [1.63, 3.09, 2.22], [3.74, 1.63, 3.72], [8.46, 10.24, 1.24], [6.04, 2.96, 3.82], [4.17, 6.0, 0.27], [7.16, 9.59, 9.51], [1.59, 5.57, 1.19], [0.83, 0.35, 7.34], [4.76, 5.47, 8.92], [5.95, 6.64, 2.42], [7.84, 1.6, 1.8], [1.95, 2.35, 5.84], [5.97, 9.32, 2.72], [6.07, 3.1, 8.34], [8.42, 3.86, 10.43], [1.46, 1.0, 0.55], [9.25, 7.92, 9.67], [2.07, 10.02, 10.19], [8.47, 6.2, 0.37], [9.49, 10.4, 8.7], [1.26, 2.74, 8.22], [6.22, 11.07, 0.34], [1.89, 10.94, 3.46], [8.32, 2.6, 8.11], [6.87, 9.04, 5.16], [6.04, 5.03, 6.62], [1.68, 4.87, 6.29], [10.66, 1.55, 9.55]], "Si": [[8.0, 4.67, 0.6], [8.14, 8.28, 5.79], [0.89, 9.76, 2.93], [7.63, 5.34, 6.54], [9.75, 3.33, 5.23], [0.81, 5.41, 5.03], [6.12, 10.07, 4.12], [6.07, 9.64, 10.69], [3.65, 6.09, 9.94], [3.22, 9.21, 9.4], [0.15, 2.96, 9.34], [1.16, 10.58, 0.2], [8.73, 3.98, 8.86], [6.64, 8.02, 2.04], [8.52, 9.1, 8.82], [1.07, 5.26, 10.92], [9.35, 9.11, 1.95], [4.46, 3.1, 3.69], [9.7, 7.09, 10.97], [0.81, 1.89, 6.88], [9.05, 2.53, 2.31], [9.83, 0.23, 9.92], [0.79, 2.33, 1.16], [7.71, 0.38, 0.74], [1.83, 10.3, 6.86], [5.16, 4.35, 7.83], [2.8, 3.72, 6.13], [3.25, 0.17, 4.3], [0.02, 8.28, 5.28]]}}, "density": {"method": "The volume that VASP's r²SCAN+rVV10 gave after the learned potential's quench.", "known_error": "It was 4% from the measured density (root mean square) in 45 oxide glasses and dense films.", "g_per_cm3": 2.3}, "thermal_conductivity": {"method": "Calculated by the harmonic theory of Allen and Feldman, in r²SCAN+rVV10 without spin, by our plane-wave PAW DFT code. That relaxed the cell's atoms again at its volume, to 0.003 eV/Å, and found its force constants by perturbation theory, at 500 eV and Γ. They were interpolated to 4×4×4 wavevectors, with the long-ranged forces of the Born charges. A mode's diffusivity sums its couplings to the others by the heat flux, and we gave that sum's delta function a Gaussian's standard deviation of 1.6 meV, which is four spacings of the lower half of the modes. The modes have Bose–Einstein statistics, and the structure is frozen at every temperature. Anharmonicity, the long free paths of sound waves, any electrons' heat and a film's interfaces are left out.", "known_error": "It usually reads low, and it failed its check on films. For about 55 bulk oxide glasses at room temperature, it gave a median 0.8 of the measured value, and 0.65 to 1.1 for eight in ten. About a quarter of those were measured as diffusivities, which we multiplied by our own heat capacities. For 19 oxide and nitride films the median was 0.8 too, but that range was 0.5 to 1.6, and it predicted the changes between one laboratory's films no better than assuming none. In–Zn and In–Ga–Zn oxides read 0.45 to 0.75, and no oxide of Hf or Zr could be checked. Other temperatures are nearly unchecked, and the cold values can be much lower still, as Si₃N₄'s was at 100 K.", "at_300_k_w_per_m_k": 1.0, "along_x_y_and_z_at_300_k_w_per_m_k": [1.07, 1.03, 0.913], "by_temperature_w_per_m_k": {"100 K": 0.491, "150 K": 0.688, "200 K": 0.826, "250 K": 0.926, "300 K": 1.0, "400 K": 1.11, "500 K": 1.17, "600 K": 1.21}}, "dielectric_response": {"method": "Perturbation theory in r²SCAN+rVV10 by our DFT code, on a shifted 2×2×2 mesh, with the ions' part from the harmonic modes at Γ. One soft mode can dominate that part in a cell.", "known_error": "These weren't themselves checked against measurements. In 356 oxide cells both constants were a median 2% above those of a method in VASP, whose static constant erred by about 25% against measured oxides. That one was 1.6 to 1.8 times too high for five of nine films with much La or Zr, and only 0.4 to 0.6 of the four highest measured constants, those of Nb₂O₅, SrTa₂O₆, LaLuO₃ and a bismuth borate.", "electronic_dielectric_constant": 2.21, "static_dielectric_constant": 4.16, "mean_born_charges_e": {"Al": 2.74, "B": 2.11, "O": -1.63, "Si": 3.24}}, "run_times": ["r²SCAN+rVV10 relaxation, perturbation theory with a field and Allen–Feldman sums in our DFT code (97 atoms): 411 s on 16 vCPUs (AMD EPYC)."]}